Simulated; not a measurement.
{"formula": "HoVO4", "space_group": "I4_1/amd", "property": "relaxed structure and ground state", "method": {"name": "vdW-DF3-opt2", "program": "VASP 6.6.1", "in_general": "The crystal is relaxed with density functional theory in VASP, a plane-wave PAW code, using vdW-DF3-opt2, a nonlocal van der Waals functional, with spin. DFT starts from a learned potential's guess (PET-MAD or PET-OMat) where that lies near the starting structure, and from the starting structure too where the guess goes far. A few collinear magnetic orders are tried wherever a moment survives, and the relaxation keeps the starting symmetry unless such an order lowers it. All this is at 0 K, for perfectly ordered crystals, without zero-point energy, spin–orbit coupling or a Hubbard U. VASP gives the energies, forces and stresses, and our own optimiser moves the atoms and the cell, with the stress corrected for the finite cutoff.", "caveats": ["Holding 4f in the core can leave false steps in formation energy against La and Lu, which keep it in the valence. We haven't measured them in vdW-DF3-opt2. A frozen 4f shell overstates the lanthanides' contraction. In our r²SCAN tests against measured cells, insulators' volumes were typically 2% too large with Pr or Nd and 1 to 2% too small with Dy to Tm, against 0.5% too large with Y, La or Lu.", "Our PAW files hold the 4f electrons of Ho in the core, as those of a trivalent ion, so its 4f moments and levels are left out unless a method treats that shell by name."]}, "notes": ["Ho is calculated as trivalent, with its 4f electrons held in the core, so their moment and levels are left out.", "Holding 4f in the core can leave false steps in formation energy against La and Lu, which keep it in the valence. We haven't measured them in vdW-DF3-opt2. A frozen 4f shell overstates the lanthanides' contraction. In our r²SCAN tests against measured cells, insulators' volumes were typically 2% too large with Pr or Nd and 1 to 2% too small with Dy to Tm, against 0.5% too large with Y, La or Lu."], "values": {"volume_Å3_per_atom": 13.15, "density_g_per_cm3": 5.89, "formation_energy_eV_per_atom": -3.24, "band_gap_eV": 2.88, "least_direct_gap_eV": 2.88, "magnetic_order_without_4f_moments": "none"}, "structure": {"origin_choice": 2, "cell": {"a": 7.101, "c": 6.257}, "sites": [["Ho", "4a", 0, 0.75, 0.125], ["V", "4b", 0, 0.25, 0.375], ["O", "16h", 0, 0.0646, 0.1997]], "relaxed_in": "vdW-DF3-opt2", "starting_structure": "a measured one from the Crystallography Open Database", "before_relaxation": {"space_group": "I4_1/amd", "origin_choice": 2, "cell": {"a": 7.121, "c": 6.293}, "sites": [["Ho", "4a", 0, 0.75, 0.125], ["V", "4b", 0, 0.25, 0.375], ["O", "16h", 0, 0.064, 0.203]]}}, "measured": ["Measured at an unlisted temperature: a = 7.121 Å and c = 6.293 Å (Fuess and Kallel, Journal of Solid State Chemistry 5, 11, 1972; COD 1526061). The relaxed volume is 1.1% smaller. In the measured cell, the relaxed fractional coordinates put every atom within 0.03 Å of its measured place."], "notes_on_the_results": {"notes": ["Relaxed HoVO₄: space group I4_1/amd, 12 atoms in the primitive cell, 13.15 Å³ per atom, 5.89 g/cm³", "Neighbours: Ho has 8 O (4 at 2.28 and 4 at 2.42 Å) [distorted HoO₈ triangular dodecahedron]. V has 4 O at 1.71 Å [VO₄ tetrahedron, angles 100 to 114°]. O has 1 V at 1.71 Å and 2 Ho at 2.28 and 2.42 Å. The shortest Ho–V distance is 3.13 Å, Ho–Ho 3.88 Å and V–V 3.88 Å.", "Formation energy: −3.240 eV per atom, from hcp Ho (space group P6_3/mmc), bcc V (space group Im-3m) and O₂ molecules.", "Magnetism: no moments survive from a start with parallel spins. Ho's 4f moment is left out, since its 4f electrons are held in the core.", "Band gap (vdW-DF3-opt2): 2.88 eV, direct, at Γ."]}, "run_times": {"this_calculation": ["VASP, vdW-DF3-opt2 single point, 2 runs (12 atoms): 48 s (3×3×3 k-mesh, spin-polarised, light settings) and 70 s (5×5×5 k-mesh) on 16 vCPUs (AMD EPYC).", "The learned potential PET-OMat, finite-difference Hessian to precondition DFT's relaxation (12 atoms): 13 s on 4 vCPUs (AMD EPYC).", "VASP, vdW-DF3-opt2 relaxation (12 atoms, 3×3×3 k-mesh, 3 steps): 92 s on 16 vCPUs (AMD EPYC).", "VASP, vdW-DF3-opt2 single point with band energies (12 atoms, 4×4×4 k-mesh, bands at 79 k-points): 1.7 min on 16 vCPUs (AMD EPYC).", "Together these used 84 vCPU-minutes."]}}